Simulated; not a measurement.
{"formula": "C10H10Cl2HgN6O2", "space_group": "P-1", "property": "orbital make-up of the electronic states", "method": {"name": "r²SCAN+rVV10, with Löwdin's projections of the states", "program": "our DFT code", "known_error": "In our tests on 61 crystals, our DFT code and VASP agreed within 0.05 eV on a centre and 1 point on a share nine times in ten, but another choice of orbitals often changes a share by 10 to 60% of itself, and typically moves a centre by 0.1 eV, or by 0.3 for an early metal's d and 0.7 for a metal's p."}, "notes": ["Our DFT code projects the states on free atoms' orbitals, made orthogonal by Löwdin's method, and our own script averages over energy, so counts and shares are approximate.", "A shell's centre is the mean energy of the middle 80% of its filled states, over all its element's atoms, and its marks are the means around their 10% and 90% points. Its count includes its share of the bonds, so a formally empty shell has one too.", "Energies are from the valence-band top, and states are counted down to −12 eV, or −17 for Hg 5d. A shell may have gaps between its marks, so its centre is a mean and needn't be a level. Weight in a distant band can pull a mark far out, and the centre too.", "The shares of the highest filled and the lowest empty state are means over any states that are degenerate with them. Those within 0.3 eV can differ, since a flatter band nearby can outweigh that state.", "The rest of the states lies in shells that aren't named, such as most elements' outer s, or in no orbital, as between the atoms. Most metals' empty p shells aren't projected on, so their neighbours' counts and shares take in part of that weight.", "These states are calculated without spin–orbit coupling, which would split Hg 5d.", "The remaining notes are on the crystal's structure and ground state.", "The gap in r²SCAN+rVV10 is typically 20 to 30% too narrow, by our tests."], "caution": "Some of these results are doubtful; see the notes after them.", "structure": {"cell": {"a": 3.727, "b": 6.346, "c": 14.454, "alpha": 101.48, "beta": 91.63, "gamma": 97.8}, "sites": [["Hg", "1a", 0, 0, 0], ["C", "2i", 0.0951, 0.5761, 0.8101], ["C", "2i", 0.0966, 0.4751, 0.7151], ["C", "2i", 0.125, 0.138, 0.2341], ["C", "2i", 0.1304, 0.2421, 0.3284], ["C", "2i", 0.282, 0.1357, 0.4014], ["O", "2i", 0.4168, 0.9667, 0.3744], ["N", "2i", 0.0135, 0.2297, 0.1655], ["N", "2i", 0.0152, 0.4344, 0.3543], ["N", "2i", 0.2727, 0.2319, 0.4914], ["H", "2i", 0.1842, 0.5022, 0.8667], ["H", "2i", 0.153, 0.3664, 0.5113], ["H", "2i", 0.1905, 0.3185, 0.6953], ["H", "2i", 0.2156, -0.0191, 0.2138], ["H", "2i", 0.3833, 0.1634, 0.5421], ["Cl", "2i", 0.3984, 0.7581, 0.0572]], "relaxed_in": "r²SCAN+rVV10", "starting_structure": "a measured one from the Crystallography Open Database"}, "values": {"filled_shells": {"Hg 5d": {"electrons_per_atom": 10.0, "centre_eV": -5.11, "lower_mark_eV": -5.7, "upper_mark_eV": -3.0}, "C 2p": {"electrons_per_atom": 2.4, "centre_eV": -5.63, "lower_mark_eV": -9.8, "upper_mark_eV": -1.6}, "O 2p": {"electrons_per_atom": 4.7, "centre_eV": -3.02, "lower_mark_eV": -6.7, "upper_mark_eV": -0.9}, "N 2p": {"electrons_per_atom": 3.6, "centre_eV": -4.72, "lower_mark_eV": -9.3, "upper_mark_eV": -1.1}, "H 1s": {"electrons_per_atom": 0.6, "centre_eV": -6.71, "lower_mark_eV": -10.1, "upper_mark_eV": -3.7}, "Cl 3p": {"electrons_per_atom": 5.6, "centre_eV": -1.6, "lower_mark_eV": -4.1, "upper_mark_eV": -0.4}}, "shares_within_0.3_eV_of_the_valence_band_top_percent": {"Cl 3p": 47, "N 2p": 20, "Hg 5d": 13, "C 2p": 7, "O 2p": 3, "H 1s": 2, "the rest": 7}, "shares_within_0.3_eV_of_the_conduction_band_bottom_percent": {"N 2p": 50, "C 2p": 41, "O 2p": 4, "the rest": 4}, "shares_of_the_highest_filled_state_percent": {"Cl 3p": 77, "Hg 5d": 14, "N 2p": 4, "C 2p": 1, "H 1s": 1, "the rest": 2}, "shares_of_the_lowest_empty_state_percent": {"C 2p": 47, "N 2p": 43, "O 2p": 5, "the rest": 4}}, "ground_state": {"method": "r²SCAN+rVV10", "program": "our DFT code", "energy_above_hull_meV_per_atom": 217, "magnetic_order": "none"}, "notes_on_the_results": {"notes": ["What a shell has below the lowest energy that is counted, as in the 2s bands of N, O and F, is left out, so its count can be short. That limit may run through a band here, so the marks and centres of H 1s may depend on it.", "The remaining notes are on the crystal's structure and ground state.", "Its volume ends 7% smaller than in the measured structure from which it began. The calculation leaves out thermal and zero-point expansion."]}, "run_times": {"this_property": ["Our DFT code, r²SCAN+rVV10 single point with density of states (31 atoms, 84 k-points, 540-point k-mesh for the density of states): 2.4 min on 16 vCPUs (Intel Xeon)."]}}